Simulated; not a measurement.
{"formula": "Sr4Au2N", "space_group": "I4/mmm", "property": "Mössbauer parameters", "of": {"nucleus": "197Au"}, "method": {"name": "r²SCAN", "program": "dft", "known_error": "Those of linear gold(I) were 11 to 38% too small, and those of square-planar gold(III) up to 1.9 mm/s off, most of all where the measured one is near zero."}, "notes": ["Spin–orbit coupling is left out, which can move the gradients at and beside Au. In our tests it moved some heavy elements' by next to nothing, and Bi's in Bi₂Se₃ by over half.", "The line was fitted to shifts from −1.47 to +2.45 mm/s, so one outside that range may be further off."], "structure": {"cell": {"a": 5.101, "c": 15.848}, "sites": [["Sr", "4c", 0, 0.5, 0], ["Sr", "4e", 0, 0, 0.1659], ["Au", "4e", 0, 0, 0.3662], ["N", "2a", 0, 0, 0]], "relaxed_in": "r²SCAN", "starting_structure": "a calculated one from the Alexandria database"}, "values": {"sites": {"Au": {"isomer_shift_mm_per_s": null, "quadrupole_splitting_mm_per_s": 0.93, "Vzz_1e21_V_per_m2": 8.73, "asymmetry": 0, "Vzz_axis": "along c (towards a neighbouring Sr)"}}}, "ground_state": {"method": "r²SCAN", "program": "dft", "energy_above_hull_meV_per_atom": 72, "magnetic_order": "none"}, "notes_on_the_results": {"notes": ["The parameters are for atoms at rest. Velocities are for the γ ray of 77.3 keV. The splitting has the sign of eQVzz, for the ground level's tabulated quadrupole moment Q of +547 mb (Stone, IAEA, INDC(NDS)-0833, 2021).", "At Au the isomer shift comes out as +7.10 mm/s.", "By Löwdin's projections in the DFT code, Au's d orbitals hold 9.74 electrons, and dxy + dx²−y² − (dxz + dyz)/2 − dz² is 0.00, with z along the axis of Vzz. These counts move charge from anions to cations, so they compare only between sites with like neighbours, and to about 0.03 electron. A positive imbalance makes Vzz more positive, but uneven p orbitals, which aren't counted, often outweigh it.", "The isomer shift is against a source in Pt, from the density at the nucleus by a straight line that is fitted to the measured shifts of 12 sites. It misses those by nearly a fifth of their range, so the shift isn't given as a value."]}, "run_times": {"this_property": ["r²SCAN single point with electric field gradients (7 atoms, 1,944 k-points): 26 s on 4 vCPUs (Intel Xeon).", "r²SCAN single point with electric field gradients on a coarser k-mesh as a check (7 atoms, 972 k-points): 25 s on 4 vCPUs (Intel Xeon).", "r²SCAN single point (7 atoms, 400 k-points): 13 s on 4 vCPUs (AMD EPYC).", "Together these used 4.3 vCPU-minutes."]}}